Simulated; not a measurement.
{"formula": "CsRbTe5", "space_group": "Cm", "property": "band gap under pressure", "method": {"name": "r²SCAN+rVV10, from cells of slightly less and more volume with the shape and atoms relaxed, at 0 K", "program": "dft", "known_error": "In our tests of r²SCAN on nine mostly stiff crystals without moments, the gap's dE/d ln V was on average 1.0 eV from the measured one and its dE/dP 7 meV per GPa, though a soft crystal's error per GPa can be many times that."}, "notes": ["The slopes leave out spin–orbit coupling, which can change them.", "The remaining notes are on the crystal's structure and ground state.", "Without spin–orbit coupling, a narrow gap in r²SCAN+rVV10 of a compound of Sb, Te, Hg or Tl can be too wide as well as too narrow."], "values": {"gap_slope_with_pressure_meV_per_GPa": -141, "gap_slope_with_log_volume_eV": 2.52, "least_direct_gap_slope_with_log_volume_eV": 3.28, "hydrostatic_bulk_modulus_GPa": 17.8}, "structure": {"cell": {"a": 11.929, "b": 9.25, "c": 5.778, "beta": 117.54}, "sites": [["Cs", "2a", 0, 0, 0], ["Rb", "2a", 0.3617, 0, 0.7152], ["Te", "2a", 0.6808, 0, 0.3587], ["Te", "4b", 0.0901, 0.2658, 0.6014], ["Te", "4b", 0.2742, 0.2619, 0.122]], "relaxed_in": "r²SCAN+rVV10", "starting_structure": "a calculated one from the Open Quantum Materials Database"}, "ground_state": {"method": "r²SCAN+rVV10", "program": "dft", "energy_above_hull_meV_per_atom": 4, "band_gap_eV": 0.6, "band_gap_with_spin_orbit_eV": 0.53, "magnetic_order": "none"}, "notes_on_the_results": {"notes": ["With 2% less and more volume (steps of 0.02 in ln V), and the shape and atoms relaxed, the pressure changes by +0.38 and −0.33 GPa, which is a bulk modulus of 17.8 GPa. Each 1% of volume changes a by 0.25%, b by 0.46% and c by 0.21%, and the angles too.", "The r²SCAN+rVV10 gap changes by −51 meV when squeezed and by +50 meV when stretched, so dE/d ln V is 2.52 eV and dE/dP is −141.3 meV per GPa.", "The least direct gap changes by −65 meV when squeezed and by +66 meV when stretched, so its dE/d ln V is 3.28 eV and its dE/dP is −183.9 meV per GPa."]}, "run_times": {"this_property": ["r²SCAN+rVV10 relaxation in a fixed cell, 7 runs (7 atoms, 147 k-points): from 8 s (1 step) to 32 s (8 steps) on 16 vCPUs (Intel Xeon), summing to 2.3 min.", "r²SCAN+rVV10 single point with band energies, 3 runs (7 atoms, 105 k-points): from 13 s to 18 s (both of those: bands at 60 k-points) on 16 vCPUs (Intel Xeon), summing to 45 s.", "Together these used 49 vCPU-minutes."]}}